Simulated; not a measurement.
{"material": "amorphous Al₀.₈Y₀.₂O₁.₂₉N₀.₁₄ on 4H-SiC", "family": "amorphous insulators on GaN and silicon carbide", "design": {"channel": "4H-SiC", "host": "Al", "guest": "Y", "share": 0.2, "nitrogen": 0.1}, "what": "one periodic stack of amorphous Al₀.₈Y₀.₂O₁.₂₉N₀.₁₄ and 4H-SiC(0001), with two interfaces", "formula": "Al36Y9C120H24N7O69Si120", "method": "Quenched from the melt with the learned potential PET-MAD, and partly relaxed in r²SCAN with the channel's inner planes held. The barriers use this stack's line-up, HSE06 edges for the channel, and dielectric-dependent PBE0 edges for the vibrating glass. The channel is two mirrored halves, whose backs are capped with hydrogen and face each other across a gap.", "check_against_measurements": {"summary": "Barriers for holes were compared with 18 photoemission values from three groups, mostly of simple oxides on GaN. A change of insulator within one group's values was 0.63 eV off, against 1.03 eV for predicting no change, but among the metal oxides alone it was hardly better than predicting no change. Barriers for electrons failed the same check (1.6 eV off, no better than no change), and oxynitrides, the interface's own dipole and the other properties are unchecked.", "properties": {"barrier for holes": {"bar": "missed, with an error in a change of 0.63 eV, where 0.5 was allowed and predicting no change gives 1.03", "least_change_taken_as_resolved": "0.65 eV"}}, "failed": {"barrier for electrons": "an error in a change of 1.63 eV, against a bar of 0.50 and 1.60 for predicting no change"}}, "known_limit": "Against 12 measured cases on GaN and SiC, ten of this method's conduction edges were within about 0.8 eV, as often high as low. MgO's was about 3 eV too low, and that of an oxide of Al and Ti 1.5 eV too high. So a change in the barrier for electrons between insulators was no better than predicting none.", "caveats": ["By our own rule, a cell is partly crystallised if its cations' strongest Bragg peak is over half a perfect crystal's. Glassy ones have 0.15 to 0.4 of it, and some lie between.", "The hybrid's gaps of these glasses can miss those of real films by about 2 eV either way. Silica's is 9.9 eV against a measured 8.9 (Afanas'ev and Stesmans, 2000), and MgO's barriers on GaN are 2.3 eV for holes and 0.1 for electrons, against a measured 1.2 and 2.8 (Supardan and colleagues, 2019)."], "against_photoemission": "This very pair wasn't compared. In the check's Al₂O₃ on 4H-SiC, the insulator's conduction edge over the channel's valence edge is 0.82 eV below one group's measured value, and the barrier for holes is 0.71 eV above one group's measured value. Nitrogen moves the valence edge, and this design may miss by another amount.", "quench_ps": 13.8, "partly_crystallised": false, "strongest_bragg_peak_of_the_cations": 0.254, "barriers_ev": {"electrons": 0.893, "holes": 2.059}, "r2scan_gap_at_one_k_point_ev": 3.018, "largest_force_left_ev_angstrom": 0.071, "structure_from_learned_potential": {"lattice_angstrom": [[9.228, 5.328, 0.0], [-9.228, 5.328, 0.0], [0.0, 0.0, 44.403]], "sites_fractional": [["Si", 0.0019, 0.5056, 0.6165], ["Si", 0.1711, 0.8369, 0.6161], ["Si", 0.0068, 0.0048, 0.6198], ["Si", 0.1707, 0.3389, 0.6173], ["Si", 0.3307, 0.6659, 0.614], ["Si", 0.3381, 0.1703, 0.6192], ["Si", 0.5034, 0.5117, 0.618], ["Si", 0.674, 0.8379, 0.6169], ["Si", 0.5004, 0.9972, 0.617], ["Si", 0.6673, 0.3357, 0.6192], ["Si", 0.839, 0.6713, 0.6155], ["Si", 0.8447, 0.1789, 0.6176], ["C", 0.1668, 0.6699, 0.6016], ["C", 0.338, 0.0048, 0.6032], ["C", 0.1713, 0.1714, 0.6047], ["C", 0.3351, 0.5014, 0.6023], ["C", 0.5032, 0.8333, 0.6029], ["C", 0.5024, 0.3398, 0.6051], ["C", 0.6713, 0.6711, 0.6028], ["C", 0.8396, 0.0074, 0.6042], ["C", 0.6694, 0.1686, 0.605], ["C", 0.8331, 0.5004, 0.6031], ["C", 0.0049, 0.8392, 0.6026], ["C", 0.0069, 0.3413, 0.6024], ["Si", 0.166, 0.667, 0.5597], ["Si", 0.334, 0.0012, 0.5606], ["Si", 0.1673, 0.1671, 0.5613], ["Si", 0.3333, 0.4993, 0.56], ["Si", 0.5009, 0.8336, 0.5602], ["Si", 0.5003, 0.3345, 0.5614], ["Si", 0.6672, 0.6671, 0.5603], ["Si", 0.8348, 0.0014, 0.5611], ["Si", 0.6671, 0.167, 0.5612], ["Si", 0.8328, 0.4996, 0.5605], ["Si", 0.0009, 0.8349, 0.5604], ["Si", 0.0012, 0.3345, 0.5602], ["C", 0.1667, 0.5, 0.5464], ["C", 0.3333, 0.8333, 0.5464], ["C", 0.1667, 1.0, 0.5464], ["C", 0.3333, 0.3333, 0.5464], ["C", 0.5, 0.6667, 0.5464], ["C", 0.5, 0.1667, 0.5464], ["C", 0.6667, 0.5, 0.5464], ["C", 0.8333, 0.8333, 0.5464], ["C", 0.6667, 1.0, 0.5464], ["C", 0.8333, 0.3333, 0.5464], ["C", 0.0, 0.6667, 0.5464], ["C", 0.0, 0.1667, 0.5464], ["Si", 0.1667, 0.5, 0.5038], ["Si", 0.3333, 0.8333, 0.5038], ["Si", 0.1667, 1.0, 0.5038], ["Si", 0.3333, 0.3333, 0.5038], ["Si", 0.5, 0.6667, 0.5038], ["Si", 0.5, 0.1667, 0.5038], ["Si", 0.6667, 0.5, 0.5038], ["Si", 0.8333, 0.8333, 0.5038], ["Si", 0.6667, 1.0, 0.5038], ["Si", 0.8333, 0.3333, 0.5038], ["Si", 0.0, 0.6667, 0.5038], ["Si", 0.0, 0.1667, 0.5038], ["C", 0.1667, 0.6667, 0.4896], ["C", 0.3333, 0.0, 0.4896], ["C", 0.1667, 0.1667, 0.4896], ["C", 0.3333, 0.5, 0.4896], ["C", 0.5, 0.8333, 0.4896], ["C", 0.5, 0.3333, 0.4896], ["C", 0.6667, 0.6667, 0.4896], ["C", 0.8333, 0.0, 0.4896], ["C", 0.6667, 0.1667, 0.4896], ["C", 0.8333, 0.5, 0.4896], ["C", 0.0, 0.8333, 0.4896], ["C", 0.0, 0.3333, 0.4896], ["Si", 0.1667, 0.6667, 0.447], ["Si", 0.3333, 0.0, 0.447], ["Si", 0.1667, 0.1667, 0.447], ["Si", 0.3333, 0.5, 0.447], ["Si", 0.5, 0.8333, 0.447], ["Si", 0.5, 0.3333, 0.447], ["Si", 0.6667, 0.6667, 0.447], ["Si", 0.8333, 0.0, 0.447], ["Si", 0.6667, 0.1667, 0.447], ["Si", 0.8333, 0.5, 0.447], ["Si", 0.0, 0.8333, 0.447], ["Si", 0.0, 0.3333, 0.447], ["C", 1.0, 0.5, 0.433], ["C", 0.1667, 0.8333, 0.433], ["C", 0.0, 0.0, 0.433], ["C", 0.1667, 0.3333, 0.433], ["C", 0.3333, 0.6667, 0.433], ["C", 0.3333, 0.1667, 0.433], ["C", 0.5, 0.5, 0.433], ["C", 0.6667, 0.8333, 0.433], ["C", 0.5, 1.0, 0.433], ["C", 0.6667, 0.3333, 0.433], ["C", 0.8333, 0.6667, 0.433], ["C", 0.8333, 0.1667, 0.433], ["Si", 1.0, 0.5, 0.3904], ["Si", 0.1667, 0.8333, 0.3904], ["Si", 0.0, 0.0, 0.3904], ["Si", 0.1667, 0.3333, 0.3904], ["Si", 0.3333, 0.6667, 0.3904], ["Si", 0.3333, 0.1667, 0.3904], ["Si", 0.5, 0.5, 0.3904], ["Si", 0.6667, 0.8333, 0.3904], ["Si", 0.5, 1.0, 0.3904], ["Si", 0.6667, 0.3333, 0.3904], ["Si", 0.8333, 0.6667, 0.3904], ["Si", 0.8333, 0.1667, 0.3904], ["C", 0.1667, 0.6667, 0.3761], ["C", 0.3333, 0.0, 0.3761], ["C", 0.1667, 0.1667, 0.3761], ["C", 0.3333, 0.5, 0.3761], ["C", 0.5, 0.8333, 0.3761], ["C", 0.5, 0.3333, 0.3761], ["C", 0.6667, 0.6667, 0.3761], ["C", 0.8333, 0.0, 0.3761], ["C", 0.6667, 0.1667, 0.3761], ["C", 0.8333, 0.5, 0.3761], ["C", 0.0, 0.8333, 0.3761], ["C", 0.0, 0.3333, 0.3761], ["H", 0.1667, 0.6667, 0.352], ["H", 0.3333, 0.0, 0.352], ["H", 0.1667, 0.1667, 0.352], ["H", 0.3333, 0.5, 0.352], ["H", 0.5, 0.8333, 0.352], ["H", 0.5, 0.3333, 0.352], ["H", 0.6667, 0.6667, 0.352], ["H", 0.8333, 0.0, 0.352], ["H", 0.6667, 0.1667, 0.352], ["H", 0.8333, 0.5, 0.352], ["H", 0.0, 0.8333, 0.352], ["H", 0.0, 0.3333, 0.352], ["Si", 0.9916, 0.4988, 1.0], ["Si", 0.1636, 0.8324, 0.0005], ["Si", 0.9979, 0.0003, 0.0006], ["Si", 0.1606, 0.3305, 0.0006], ["Si", 0.3198, 0.6574, 0.9991], ["Si", 0.3323, 0.1713, 0.0004], ["Si", 0.5018, 0.5042, 0.0012], ["Si", 0.6612, 0.8318, 0.9995], ["Si", 0.4953, 0.997, 0.9988], ["Si", 0.6617, 0.3374, 0.9993], ["Si", 0.8351, 0.6783, 0.9976], ["Si", 0.8287, 0.1654, 0.0009], ["C", 0.16, 0.6641, 0.0146], ["C", 0.3329, 0.003, 0.0134], ["C", 0.1641, 0.1669, 0.0141], ["C", 0.3302, 0.497, 0.0138], ["C", 0.4926, 0.8293, 0.0128], ["C", 0.4979, 0.3356, 0.0146], ["C", 0.6665, 0.6704, 0.0141], ["C", 0.8287, 0.9983, 0.0141], ["C", 0.662, 0.1677, 0.0128], ["C", 0.8281, 0.5045, 0.0126], ["C", 0.9994, 0.8362, 0.0145], ["C", 0.9955, 0.3328, 0.0147], ["Si", 0.1655, 0.666, 0.0567], ["Si", 0.3336, 0.0006, 0.0564], ["Si", 0.1663, 0.1666, 0.0569], ["Si", 0.3327, 0.4995, 0.0566], ["Si", 0.4984, 0.8324, 0.0561], ["Si", 0.4999, 0.3336, 0.0571], ["Si", 0.6672, 0.6677, 0.0566], ["Si", 0.8324, 0.9993, 0.0567], ["Si", 0.6657, 0.1669, 0.0563], ["Si", 0.8325, 0.5013, 0.056], ["Si", 0.9996, 0.8335, 0.0567], ["Si", 0.9994, 0.3334, 0.0569], ["C", 0.1667, 0.5, 0.0708], ["C", 0.3333, 0.8333, 0.0708], ["C", 0.1667, 1.0, 0.0708], ["C", 0.3333, 0.3333, 0.0708], ["C", 0.5, 0.6667, 0.0708], ["C", 0.5, 0.1667, 0.0708], ["C", 0.6667, 0.5, 0.0708], ["C", 0.8333, 0.8333, 0.0708], ["C", 0.6667, 1.0, 0.0708], ["C", 0.8333, 0.3333, 0.0708], ["C", 0.0, 0.6667, 0.0708], ["C", 0.0, 0.1667, 0.0708], ["Si", 0.1667, 0.5, 0.1134], ["Si", 0.3333, 0.8333, 0.1134], ["Si", 0.1667, 1.0, 0.1134], ["Si", 0.3333, 0.3333, 0.1134], ["Si", 0.5, 0.6667, 0.1134], ["Si", 0.5, 0.1667, 0.1134], ["Si", 0.6667, 0.5, 0.1134], ["Si", 0.8333, 0.8333, 0.1134], ["Si", 0.6667, 1.0, 0.1134], ["Si", 0.8333, 0.3333, 0.1134], ["Si", 0.0, 0.6667, 0.1134], ["Si", 0.0, 0.1667, 0.1134], ["C", 0.1667, 0.6667, 0.1276], ["C", 0.3333, 0.0, 0.1276], ["C", 0.1667, 0.1667, 0.1276], ["C", 0.3333, 0.5, 0.1276], ["C", 0.5, 0.8333, 0.1276], ["C", 0.5, 0.3333, 0.1276], ["C", 0.6667, 0.6667, 0.1276], ["C", 0.8333, 0.0, 0.1276], ["C", 0.6667, 0.1667, 0.1276], ["C", 0.8333, 0.5, 0.1276], ["C", 0.0, 0.8333, 0.1276], ["C", 0.0, 0.3333, 0.1276], ["Si", 0.1667, 0.6667, 0.1701], ["Si", 0.3333, 0.0, 0.1701], ["Si", 0.1667, 0.1667, 0.1701], ["Si", 0.3333, 0.5, 0.1701], ["Si", 0.5, 0.8333, 0.1701], ["Si", 0.5, 0.3333, 0.1701], ["Si", 0.6667, 0.6667, 0.1701], ["Si", 0.8333, 0.0, 0.1701], ["Si", 0.6667, 0.1667, 0.1701], ["Si", 0.8333, 0.5, 0.1701], ["Si", 0.0, 0.8333, 0.1701], ["Si", 0.0, 0.3333, 0.1701], ["C", 1.0, 0.5, 0.1842], ["C", 0.1667, 0.8333, 0.1842], ["C", 0.0, 0.0, 0.1842], ["C", 0.1667, 0.3333, 0.1842], ["C", 0.3333, 0.6667, 0.1842], ["C", 0.3333, 0.1667, 0.1842], ["C", 0.5, 0.5, 0.1842], ["C", 0.6667, 0.8333, 0.1842], ["C", 0.5, 1.0, 0.1842], ["C", 0.6667, 0.3333, 0.1842], ["C", 0.8333, 0.6667, 0.1842], ["C", 0.8333, 0.1667, 0.1842], ["Si", 1.0, 0.5, 0.2268], ["Si", 0.1667, 0.8333, 0.2268], ["Si", 0.0, 0.0, 0.2268], ["Si", 0.1667, 0.3333, 0.2268], ["Si", 0.3333, 0.6667, 0.2268], ["Si", 0.3333, 0.1667, 0.2268], ["Si", 0.5, 0.5, 0.2268], ["Si", 0.6667, 0.8333, 0.2268], ["Si", 0.5, 1.0, 0.2268], ["Si", 0.6667, 0.3333, 0.2268], ["Si", 0.8333, 0.6667, 0.2268], ["Si", 0.8333, 0.1667, 0.2268], ["C", 0.1667, 0.6667, 0.241], ["C", 0.3333, 0.0, 0.241], ["C", 0.1667, 0.1667, 0.241], ["C", 0.3333, 0.5, 0.241], ["C", 0.5, 0.8333, 0.241], ["C", 0.5, 0.3333, 0.241], ["C", 0.6667, 0.6667, 0.241], ["C", 0.8333, 0.0, 0.241], ["C", 0.6667, 0.1667, 0.241], ["C", 0.8333, 0.5, 0.241], ["C", 0.0, 0.8333, 0.241], ["C", 0.0, 0.3333, 0.241], ["H", 0.1667, 0.6667, 0.2651], ["H", 0.3333, 0.0, 0.2651], ["H", 0.1667, 0.1667, 0.2651], ["H", 0.3333, 0.5, 0.2651], ["H", 0.5, 0.8333, 0.2651], ["H", 0.5, 0.3333, 0.2651], ["H", 0.6667, 0.6667, 0.2651], ["H", 0.8333, 0.0, 0.2651], ["H", 0.6667, 0.1667, 0.2651], ["H", 0.8333, 0.5, 0.2651], ["H", 0.0, 0.8333, 0.2651], ["H", 0.0, 0.3333, 0.2651], ["Al", 0.9028, 0.8557, 0.9328], ["Al", 0.5427, 0.5614, 0.8173], ["O", 0.3658, 0.5602, 0.8131], ["O", 0.1889, 0.3796, 0.7585], ["Al", 0.4875, 0.3378, 0.9414], ["Al", 0.8422, 0.7308, 0.7869], ["O", 0.4726, 0.4334, 0.787], ["N", 0.9914, 0.7627, 0.7074], ["O", 0.9048, 0.0183, 0.915], ["Al", 0.1241, 0.7182, 0.7817], ["N", 0.0182, 0.4908, 0.8499], ["Al", 0.7237, 0.7199, 0.8675], ["O", 0.1495, 0.811, 0.8553], ["O", 0.4626, 0.4529, 0.9133], ["O", 0.892, 0.7234, 0.862], ["Y", 0.2105, 0.1942, 0.6933], ["O", 0.3302, 0.8683, 0.7074], ["O", 0.2874, 0.6214, 0.9634], ["Al", 0.0161, 0.8329, 0.6692], ["O", 0.8266, 0.1565, 0.9638], ["Al", 0.8352, 0.7586, 0.7292], ["O", 0.3469, 0.7197, 0.86], ["O", 0.17, 0.551, 0.9087], ["O", 0.7187, 0.3082, 0.8759], ["O", 0.6555, 0.322, 0.7206], ["N", 0.5796, 0.8975, 0.7956], ["O", 0.2895, 0.1402, 0.7939], ["O", 0.3746, 0.4174, 0.7047], ["O", 0.6824, 0.5958, 0.702], ["Al", 0.9764, 0.1585, 0.9435], ["O", 0.177, 0.3576, 0.6558], ["O", 0.8554, 0.6798, 0.6523], ["O", 0.1692, 0.83, 0.653], ["O", 0.7314, 0.2337, 0.8155], ["Al", 0.5246, 0.2185, 0.8726], ["O", 0.9807, 0.4809, 0.9633], ["N", 0.7162, 0.7183, 0.8151], ["O", 0.41, 0.2918, 0.8564], ["O", 0.1851, 0.5078, 0.7], ["Al", 0.0635, 0.3888, 0.8833], ["O", 0.7363, 0.7254, 0.9095], ["O", 0.1378, 0.2718, 0.8116], ["Al", 0.758, 0.2327, 0.7274], ["O", 0.2374, 0.4306, 0.8664], ["O", 0.6508, 0.8249, 0.9617], ["Al", 0.5747, 0.6373, 0.9323], ["O", 0.9844, 0.3084, 0.92], ["O", 0.115, 0.0538, 0.8504], ["Y", 0.8408, 0.0316, 0.6843], ["O", 0.3462, 0.1684, 0.6564], ["Al", 0.3751, 0.8048, 0.6749], ["Al", 0.3384, 0.5248, 0.6784], ["Al", 0.2223, 0.5627, 0.8387], ["O", 0.234, 0.6926, 0.8069], ["O", 0.9164, 0.8845, 0.7618], ["Al", 0.1559, 0.7898, 0.7254], ["O", 0.1375, 0.3194, 0.9629], ["O", 0.3432, 0.1908, 0.963], ["O", 0.5074, 0.0734, 0.7638], ["O", 0.4893, 0.7333, 0.918], ["Al", 0.3021, 0.1287, 0.8333], ["O", 0.7316, 0.8917, 0.8606], ["O", 0.5203, 0.5069, 0.964], ["Al", 0.1259, 0.4761, 0.9452], ["Y", 0.9879, 0.128, 0.766], ["O", 0.9058, 0.356, 0.7061], ["Al", 0.407, 0.7297, 0.7935], ["Y", 0.2856, 0.991, 0.9324], ["O", 0.1085, 0.6235, 0.7474], ["O", 0.2034, 0.8832, 0.7612], ["O", 0.4809, 0.9702, 0.6541], ["O", 0.0131, 0.1435, 0.7161], ["O", 0.9724, 0.6858, 0.8035], ["Al", 0.5727, 0.9066, 0.9372], ["Al", 0.6457, 0.0974, 0.7898], ["O", 0.9977, 0.0129, 0.9634], ["Al", 0.8378, 0.3054, 0.8467], ["Al", 0.2117, 0.5343, 0.7393], ["Al", 0.3986, 0.4287, 0.876], ["O", 0.6448, 0.339, 0.9618], ["O", 0.7862, 0.1494, 0.7594], ["Al", 0.8038, 0.0408, 0.8862], ["O", 0.996, 0.5018, 0.6536], ["O", 0.7303, 0.8407, 0.7145], ["Al", 0.3323, 0.7022, 0.9002], ["O", 0.3458, 0.1561, 0.7274], ["O", 0.8426, 0.714, 0.9618], ["Y", 0.8243, 0.5065, 0.688], ["O", 0.6556, 0.0727, 0.705], ["O", 0.6705, 0.0434, 0.9102], ["N", 0.4181, 0.0615, 0.8487], ["O", 0.3501, 0.8746, 0.9026], ["Al", 0.7187, 0.8891, 0.8189], ["O", 0.4943, 0.2145, 0.913], ["O", 0.6632, 0.3308, 0.6562], ["Al", 0.0284, 0.3831, 0.6767], ["Al", 0.6222, 0.7012, 0.6827], ["Y", 0.4972, 0.1418, 0.6888], ["Al", 0.0544, 0.8902, 0.8716], ["Al", 0.3362, 0.8829, 0.8619], ["O", 0.0667, 0.9018, 0.9106], ["Al", 0.0182, 0.1458, 0.837], ["O", 0.8875, 0.0362, 0.8104], ["O", 0.3805, 0.6765, 0.7552], ["O", 0.4671, 0.7185, 0.6943], ["Y", 0.5408, 0.4337, 0.7376], ["Y", 0.5546, 0.8861, 0.7372], ["O", 0.3112, 0.654, 0.6507], ["Al", 0.3405, 0.0708, 0.7632], ["O", 0.5495, 0.5708, 0.8581], ["O", 0.6857, 0.8391, 0.6539], ["N", 0.0162, 0.0004, 0.6586], ["O", 0.8815, 0.2104, 0.654], ["Al", 0.9932, 0.65, 0.8429], ["O", 0.1671, 0.8365, 0.9646], ["O", 0.7561, 0.6114, 0.7565], ["N", 0.9257, 0.2047, 0.864], ["Al", 0.2869, 0.3832, 0.7904], ["O", 0.4958, 0.9877, 0.961], ["O", 0.4979, 0.5495, 0.6542], ["Y", 0.7463, 0.2656, 0.9267]]}, "structure_after_r2scan": {"lattice_angstrom": [[9.228, 5.328, 0.0], [-9.228, 5.328, 0.0], [0.0, 0.0, 44.403]], "sites_fractional": [["Si", 0.0017, 0.5021, 0.6166], ["Si", 0.1703, 0.8335, 0.6161], ["Si", 0.0062, 0.0008, 0.62], ["Si", 0.1705, 0.3355, 0.6171], ["Si", 0.3307, 0.663, 0.6142], ["Si", 0.3381, 0.1669, 0.6191], ["Si", 0.503, 0.5078, 0.6178], ["Si", 0.6731, 0.8342, 0.6169], ["Si", 0.4997, 0.9935, 0.617], ["Si", 0.6668, 0.3322, 0.6191], ["Si", 0.8381, 0.6675, 0.6156], ["Si", 0.8441, 0.1748, 0.6176], ["C", 0.1669, 0.667, 0.6017], ["C", 0.3375, 0.0016, 0.6032], ["C", 0.171, 0.1682, 0.6047], ["C", 0.3349, 0.4989, 0.6022], ["C", 0.5028, 0.8304, 0.6028], ["C", 0.5022, 0.3369, 0.605], ["C", 0.6709, 0.6679, 0.6028], ["C", 0.8387, 0.0038, 0.6043], ["C", 0.6689, 0.1654, 0.605], ["C", 0.833, 0.4976, 0.6032], ["C", 0.0038, 0.8354, 0.6025], ["C", 0.0063, 0.3381, 0.6024], ["Si", 0.1659, 0.6665, 0.5598], ["Si", 0.3339, 0.0006, 0.5606], ["Si", 0.1673, 0.1666, 0.5613], ["Si", 0.3333, 0.499, 0.56], ["Si", 0.5008, 0.833, 0.5603], ["Si", 0.5003, 0.3341, 0.5614], ["Si", 0.6672, 0.6666, 0.5604], ["Si", 0.8346, 0.0007, 0.5612], ["Si", 0.6669, 0.1663, 0.5613], ["Si", 0.8328, 0.4991, 0.5606], ["Si", 0.0007, 0.8342, 0.5605], ["Si", 0.0013, 0.3342, 0.5602], ["C", 0.1667, 0.5, 0.5464], ["C", 0.3333, 0.8333, 0.5464], ["C", 0.1667, 1.0, 0.5464], ["C", 0.3333, 0.3333, 0.5464], ["C", 0.5, 0.6667, 0.5464], ["C", 0.5, 0.1667, 0.5464], ["C", 0.6667, 0.5, 0.5464], ["C", 0.8333, 0.8333, 0.5464], ["C", 0.6667, 1.0, 0.5464], ["C", 0.8333, 0.3333, 0.5464], ["C", 0.0, 0.6667, 0.5464], ["C", 0.0, 0.1667, 0.5464], ["Si", 0.1667, 0.5, 0.5038], ["Si", 0.3333, 0.8333, 0.5038], ["Si", 0.1667, 1.0, 0.5038], ["Si", 0.3333, 0.3333, 0.5038], ["Si", 0.5, 0.6667, 0.5038], ["Si", 0.5, 0.1667, 0.5038], ["Si", 0.6667, 0.5, 0.5038], ["Si", 0.8333, 0.8333, 0.5038], ["Si", 0.6667, 1.0, 0.5038], ["Si", 0.8333, 0.3333, 0.5038], ["Si", 0.0, 0.6667, 0.5038], ["Si", 0.0, 0.1667, 0.5038], ["C", 0.1667, 0.6667, 0.4896], ["C", 0.3333, 0.0, 0.4896], ["C", 0.1667, 0.1667, 0.4896], ["C", 0.3333, 0.5, 0.4896], ["C", 0.5, 0.8333, 0.4896], ["C", 0.5, 0.3333, 0.4896], ["C", 0.6667, 0.6667, 0.4896], ["C", 0.8333, 0.0, 0.4896], ["C", 0.6667, 0.1667, 0.4896], ["C", 0.8333, 0.5, 0.4896], ["C", 0.0, 0.8333, 0.4896], ["C", 0.0, 0.3333, 0.4896], ["Si", 0.1667, 0.6667, 0.447], ["Si", 0.3333, 0.0, 0.447], ["Si", 0.1667, 0.1667, 0.447], ["Si", 0.3333, 0.5, 0.447], ["Si", 0.5, 0.8333, 0.447], ["Si", 0.5, 0.3333, 0.447], ["Si", 0.6667, 0.6667, 0.447], ["Si", 0.8333, 0.0, 0.447], ["Si", 0.6667, 0.1667, 0.447], ["Si", 0.8333, 0.5, 0.447], ["Si", 0.0, 0.8333, 0.447], ["Si", 0.0, 0.3333, 0.447], ["C", 1.0, 0.5, 0.433], ["C", 0.1667, 0.8333, 0.433], ["C", 0.0, 0.0, 0.433], ["C", 0.1667, 0.3333, 0.433], ["C", 0.3333, 0.6667, 0.433], ["C", 0.3333, 0.1667, 0.433], ["C", 0.5, 0.5, 0.433], ["C", 0.6667, 0.8333, 0.433], ["C", 0.5, 1.0, 0.433], ["C", 0.6667, 0.3333, 0.433], ["C", 0.8333, 0.6667, 0.433], ["C", 0.8333, 0.1667, 0.433], ["Si", 1.0, 0.5, 0.3904], ["Si", 0.1667, 0.8333, 0.3904], ["Si", 0.0, 0.0, 0.3904], ["Si", 0.1667, 0.3333, 0.3904], ["Si", 0.3333, 0.6667, 0.3904], ["Si", 0.3333, 0.1667, 0.3904], ["Si", 0.5, 0.5, 0.3904], ["Si", 0.6667, 0.8333, 0.3904], ["Si", 0.5, 1.0, 0.3904], ["Si", 0.6667, 0.3333, 0.3904], ["Si", 0.8333, 0.6667, 0.3904], ["Si", 0.8333, 0.1667, 0.3904], ["C", 0.1667, 0.6667, 0.3761], ["C", 0.3333, 0.0, 0.3761], ["C", 0.1667, 0.1667, 0.3761], ["C", 0.3333, 0.5, 0.3761], ["C", 0.5, 0.8333, 0.3761], ["C", 0.5, 0.3333, 0.3761], ["C", 0.6667, 0.6667, 0.3761], ["C", 0.8333, 0.0, 0.3761], ["C", 0.6667, 0.1667, 0.3761], ["C", 0.8333, 0.5, 0.3761], ["C", 0.0, 0.8333, 0.3761], ["C", 0.0, 0.3333, 0.3761], ["H", 0.1667, 0.6667, 0.352], ["H", 0.3333, 0.0, 0.352], ["H", 0.1667, 0.1667, 0.352], ["H", 0.3333, 0.5, 0.352], ["H", 0.5, 0.8333, 0.352], ["H", 0.5, 0.3333, 0.352], ["H", 0.6667, 0.6667, 0.352], ["H", 0.8333, 0.0, 0.352], ["H", 0.6667, 0.1667, 0.352], ["H", 0.8333, 0.5, 0.352], ["H", 0.0, 0.8333, 0.352], ["H", 0.0, 0.3333, 0.352], ["Si", 0.9918, 0.4967, 0.9998], ["Si", 0.1634, 0.8305, 0.0006], ["Si", 0.9978, 0.998, 0.0008], ["Si", 0.1608, 0.3285, 0.0007], ["Si", 0.3197, 0.6556, 0.9989], ["Si", 0.332, 0.1691, 0.0003], ["Si", 0.5018, 0.5019, 0.0012], ["Si", 0.6614, 0.83, 0.9996], ["Si", 0.4957, 0.9952, 0.9988], ["Si", 0.6621, 0.3354, 0.9994], ["Si", 0.8349, 0.6758, 0.9978], ["Si", 0.829, 0.1635, 0.001], ["C", 0.1601, 0.6626, 0.0145], ["C", 0.333, 0.0011, 0.0134], ["C", 0.1643, 0.1651, 0.0142], ["C", 0.3305, 0.4955, 0.0137], ["C", 0.4925, 0.8275, 0.0127], ["C", 0.4978, 0.3337, 0.0146], ["C", 0.6663, 0.6684, 0.0141], ["C", 0.829, 0.9967, 0.0142], ["C", 0.6623, 0.166, 0.0129], ["C", 0.8285, 0.5026, 0.0126], ["C", 0.9993, 0.8343, 0.0147], ["C", 0.9958, 0.3313, 0.0147], ["Si", 0.1654, 0.6657, 0.0566], ["Si", 0.3337, 0.0003, 0.0563], ["Si", 0.1664, 0.1663, 0.0568], ["Si", 0.3327, 0.4991, 0.0565], ["Si", 0.4981, 0.8318, 0.056], ["Si", 0.4998, 0.3333, 0.0569], ["Si", 0.6671, 0.6674, 0.0565], ["Si", 0.8323, 0.9988, 0.0567], ["Si", 0.6657, 0.1666, 0.0562], ["Si", 0.8326, 0.5011, 0.056], ["Si", 0.9995, 0.8331, 0.0567], ["Si", 0.9994, 0.3331, 0.0569], ["C", 0.1667, 0.5, 0.0708], ["C", 0.3333, 0.8333, 0.0708], ["C", 0.1667, 1.0, 0.0708], ["C", 0.3333, 0.3333, 0.0708], ["C", 0.5, 0.6667, 0.0708], ["C", 0.5, 0.1667, 0.0708], ["C", 0.6667, 0.5, 0.0708], ["C", 0.8333, 0.8333, 0.0708], ["C", 0.6667, 1.0, 0.0708], ["C", 0.8333, 0.3333, 0.0708], ["C", 0.0, 0.6667, 0.0708], ["C", 0.0, 0.1667, 0.0708], ["Si", 0.1667, 0.5, 0.1134], ["Si", 0.3333, 0.8333, 0.1134], ["Si", 0.1667, 1.0, 0.1134], ["Si", 0.3333, 0.3333, 0.1134], ["Si", 0.5, 0.6667, 0.1134], ["Si", 0.5, 0.1667, 0.1134], ["Si", 0.6667, 0.5, 0.1134], ["Si", 0.8333, 0.8333, 0.1134], ["Si", 0.6667, 1.0, 0.1134], ["Si", 0.8333, 0.3333, 0.1134], ["Si", 0.0, 0.6667, 0.1134], ["Si", 0.0, 0.1667, 0.1134], ["C", 0.1667, 0.6667, 0.1276], ["C", 0.3333, 0.0, 0.1276], ["C", 0.1667, 0.1667, 0.1276], ["C", 0.3333, 0.5, 0.1276], ["C", 0.5, 0.8333, 0.1276], ["C", 0.5, 0.3333, 0.1276], ["C", 0.6667, 0.6667, 0.1276], ["C", 0.8333, 0.0, 0.1276], ["C", 0.6667, 0.1667, 0.1276], ["C", 0.8333, 0.5, 0.1276], ["C", 0.0, 0.8333, 0.1276], ["C", 0.0, 0.3333, 0.1276], ["Si", 0.1667, 0.6667, 0.1701], ["Si", 0.3333, 0.0, 0.1701], ["Si", 0.1667, 0.1667, 0.1701], ["Si", 0.3333, 0.5, 0.1701], ["Si", 0.5, 0.8333, 0.1701], ["Si", 0.5, 0.3333, 0.1701], ["Si", 0.6667, 0.6667, 0.1701], ["Si", 0.8333, 0.0, 0.1701], ["Si", 0.6667, 0.1667, 0.1701], ["Si", 0.8333, 0.5, 0.1701], ["Si", 0.0, 0.8333, 0.1701], ["Si", 0.0, 0.3333, 0.1701], ["C", 1.0, 0.5, 0.1842], ["C", 0.1667, 0.8333, 0.1842], ["C", 0.0, 0.0, 0.1842], ["C", 0.1667, 0.3333, 0.1842], ["C", 0.3333, 0.6667, 0.1842], ["C", 0.3333, 0.1667, 0.1842], ["C", 0.5, 0.5, 0.1842], ["C", 0.6667, 0.8333, 0.1842], ["C", 0.5, 1.0, 0.1842], ["C", 0.6667, 0.3333, 0.1842], ["C", 0.8333, 0.6667, 0.1842], ["C", 0.8333, 0.1667, 0.1842], ["Si", 1.0, 0.5, 0.2268], ["Si", 0.1667, 0.8333, 0.2268], ["Si", 0.0, 0.0, 0.2268], ["Si", 0.1667, 0.3333, 0.2268], ["Si", 0.3333, 0.6667, 0.2268], ["Si", 0.3333, 0.1667, 0.2268], ["Si", 0.5, 0.5, 0.2268], ["Si", 0.6667, 0.8333, 0.2268], ["Si", 0.5, 1.0, 0.2268], ["Si", 0.6667, 0.3333, 0.2268], ["Si", 0.8333, 0.6667, 0.2268], ["Si", 0.8333, 0.1667, 0.2268], ["C", 0.1667, 0.6667, 0.241], ["C", 0.3333, 0.0, 0.241], ["C", 0.1667, 0.1667, 0.241], ["C", 0.3333, 0.5, 0.241], ["C", 0.5, 0.8333, 0.241], ["C", 0.5, 0.3333, 0.241], ["C", 0.6667, 0.6667, 0.241], ["C", 0.8333, 0.0, 0.241], ["C", 0.6667, 0.1667, 0.241], ["C", 0.8333, 0.5, 0.241], ["C", 0.0, 0.8333, 0.241], ["C", 0.0, 0.3333, 0.241], ["H", 0.1667, 0.6667, 0.2651], ["H", 0.3333, 0.0, 0.2651], ["H", 0.1667, 0.1667, 0.2651], ["H", 0.3333, 0.5, 0.2651], ["H", 0.5, 0.8333, 0.2651], ["H", 0.5, 0.3333, 0.2651], ["H", 0.6667, 0.6667, 0.2651], ["H", 0.8333, 0.0, 0.2651], ["H", 0.6667, 0.1667, 0.2651], ["H", 0.8333, 0.5, 0.2651], ["H", 0.0, 0.8333, 0.2651], ["H", 0.0, 0.3333, 0.2651], ["Al", 0.9043, 0.8498, 0.9331], ["Al", 0.5417, 0.5503, 0.8174], ["O", 0.3653, 0.5518, 0.8135], ["O", 0.184, 0.3718, 0.759], ["Al", 0.4887, 0.332, 0.9417], ["Al", 0.8419, 0.7185, 0.7871], ["O", 0.4692, 0.4236, 0.7869], ["N", 0.9918, 0.7558, 0.7074], ["O", 0.9028, 0.0101, 0.9155], ["Al", 0.1234, 0.7071, 0.7817], ["N", 0.0194, 0.4794, 0.8499], ["Al", 0.7242, 0.7087, 0.8674], ["O", 0.15, 0.7992, 0.856], ["O", 0.4635, 0.4442, 0.9133], ["O", 0.8921, 0.7111, 0.8622], ["Y", 0.2104, 0.1842, 0.6932], ["O", 0.3298, 0.8566, 0.7073], ["O", 0.2857, 0.6174, 0.9633], ["Al", 0.0139, 0.8256, 0.6691], ["O", 0.826, 0.152, 0.9639], ["Al", 0.8352, 0.748, 0.7294], ["O", 0.3469, 0.7093, 0.8609], ["O", 0.1697, 0.5393, 0.9086], ["O", 0.7203, 0.2983, 0.8757], ["O", 0.6575, 0.3131, 0.7207], ["N", 0.5805, 0.8858, 0.7957], ["O", 0.2948, 0.1218, 0.7943], ["O", 0.3735, 0.4079, 0.7048], ["O", 0.6814, 0.5854, 0.7021], ["Al", 0.974, 0.1512, 0.9437], ["O", 0.177, 0.3523, 0.6557], ["O", 0.8527, 0.6736, 0.6525], ["O", 0.1664, 0.8255, 0.6529], ["O", 0.7352, 0.2228, 0.8149], ["Al", 0.526, 0.209, 0.873], ["O", 0.9803, 0.4761, 0.9632], ["N", 0.7161, 0.7064, 0.8153], ["O", 0.4101, 0.2803, 0.8568], ["O", 0.185, 0.5002, 0.6999], ["Al", 0.0627, 0.3765, 0.8833], ["O", 0.7373, 0.7157, 0.9094], ["O", 0.1422, 0.2567, 0.8114], ["Al", 0.7581, 0.2212, 0.7274], ["O", 0.2372, 0.4187, 0.8665], ["O", 0.6512, 0.8224, 0.9619], ["Al", 0.577, 0.6305, 0.9324], ["O", 0.9821, 0.2984, 0.9197], ["O", 0.116, 0.0415, 0.8507], ["Y", 0.8416, 0.0244, 0.6844], ["O", 0.3476, 0.1635, 0.6562], ["Al", 0.3822, 0.7992, 0.6752], ["Al", 0.3382, 0.5163, 0.6784], ["Al", 0.2228, 0.5541, 0.8394], ["O", 0.2338, 0.6834, 0.8072], ["O", 0.9168, 0.872, 0.7621], ["Al", 0.1555, 0.7784, 0.7251], ["O", 0.1361, 0.3148, 0.963], ["O", 0.343, 0.1864, 0.9628], ["O", 0.5101, 0.0615, 0.7632], ["O", 0.4905, 0.7254, 0.9183], ["Al", 0.3047, 0.1164, 0.8335], ["O", 0.7324, 0.881, 0.8609], ["O", 0.521, 0.5024, 0.964], ["Al", 0.125, 0.4699, 0.9455], ["Y", 0.9894, 0.1154, 0.7662], ["O", 0.9055, 0.3433, 0.7059], ["Al", 0.4063, 0.7209, 0.7936], ["Y", 0.2871, 0.9852, 0.9328], ["O", 0.1047, 0.6112, 0.7474], ["O", 0.2048, 0.8709, 0.7608], ["O", 0.4815, 0.9646, 0.6541], ["O", 0.0143, 0.132, 0.7165], ["O", 0.9723, 0.6736, 0.8036], ["Al", 0.5706, 0.8997, 0.9372], ["Al", 0.6474, 0.0854, 0.7894], ["O", 0.9981, 0.0089, 0.9636], ["Al", 0.839, 0.2937, 0.8465], ["Al", 0.2097, 0.5251, 0.7392], ["Al", 0.399, 0.4179, 0.876], ["O", 0.6456, 0.3353, 0.9619], ["O", 0.7855, 0.1335, 0.7588], ["Al", 0.8029, 0.0309, 0.8863], ["O", 0.9958, 0.4955, 0.6537], ["O", 0.7331, 0.8317, 0.7143], ["Al", 0.3319, 0.6915, 0.901], ["O", 0.3475, 0.1449, 0.7271], ["O", 0.8422, 0.7095, 0.9619], ["Y", 0.8243, 0.4971, 0.688], ["O", 0.6545, 0.062, 0.7049], ["O", 0.6695, 0.0353, 0.91], ["N", 0.4201, 0.0506, 0.8498], ["O", 0.3492, 0.8633, 0.9038], ["Al", 0.7197, 0.8778, 0.8191], ["O", 0.4973, 0.2086, 0.9134], ["O", 0.6631, 0.3256, 0.6562], ["Al", 0.0285, 0.3758, 0.6762], ["Al", 0.6238, 0.6926, 0.6824], ["Y", 0.499, 0.136, 0.6884], ["Al", 0.0543, 0.8785, 0.872], ["Al", 0.3369, 0.8726, 0.863], ["O", 0.0667, 0.8941, 0.9108], ["Al", 0.0203, 0.1341, 0.837], ["O", 0.8884, 0.0248, 0.8105], ["O", 0.3786, 0.6666, 0.7553], ["O", 0.4697, 0.7099, 0.6947], ["Y", 0.5404, 0.4228, 0.7377], ["Y", 0.5576, 0.8763, 0.7372], ["O", 0.3133, 0.6496, 0.651], ["Al", 0.3428, 0.0577, 0.7628], ["O", 0.5486, 0.5604, 0.8581], ["O", 0.6843, 0.8326, 0.654], ["N", 0.0153, 0.9942, 0.6586], ["O", 0.8823, 0.2034, 0.654], ["Al", 0.9943, 0.6386, 0.8431], ["O", 0.1664, 0.8326, 0.9647], ["O", 0.7546, 0.6001, 0.7565], ["N", 0.9269, 0.1934, 0.8637], ["Al", 0.2853, 0.3794, 0.7905], ["O", 0.4967, 0.9846, 0.9609], ["O", 0.497, 0.5419, 0.6543], ["Y", 0.7455, 0.2586, 0.9271]]}, "definitions": "The barrier for holes is the channel's valence edge less the insulator's, and that for electrons is the insulator's conduction edge less the channel's. By our own rule, the glass's valence edge passes over one filled level for every 20 anions, which in oxides usually puts it 0.2 to 0.7 eV under the highest, and with nitrogen can put it further. Its conduction edge passes over up to as many empty levels that are spread over fewer than ten atoms.", "run_times": ["r²SCAN and HSE06 on the channel's crystal (8 atoms): 8 s on 16 vCPUs (Intel Xeon).", "melt, quench and vibrations of the glass with PET-MAD, 6 runs (119 atoms): 2,649 to 3,465 s each on 4 vCPUs (AMD EPYC).", "r²SCAN relaxation of the glass in the DFT code, 6 runs (119 atoms): 105 to 296 s each on 16 vCPUs (AMD EPYC, Intel Xeon).", "levels of the glass in the DFT code, once with HSE06 and twice with dielectric-dependent PBE0, 6 runs (119 atoms): 175 to 276 s each on 16 vCPUs (AMD EPYC, Intel Xeon).", "melt and quench of the insulator on the channel with PET-MAD, 10 runs (289 atoms): 666 to 1,833 s each on 16 vCPUs (AMD EPYC, Intel Xeon).", "r²SCAN relaxation of the stack in the DFT code, 10 runs (385 atoms): 175 to 347 s each on 16 vCPUs (Intel Xeon)."]}